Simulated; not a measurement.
{"material": "amorphous SiO₂/largely crystalline HfO₂ with an oxide layer of 50% La and 50% Th", "family": "dipole layers between amorphous silica and largely crystalline hafnia", "design": {"dopant": "Th", "codopant": "La", "share": 50}, "added_cations_1e14_per_cm2": {"La": 3.63, "Th": 3.63}, "method": "Learned potentials made this structure. NEP89 quenched the two films, and PET-MAD relaxed them, and then, with every mass set to 25 u, melted the middle of the stack at 5000 K, held it at 3200 K for 4.5 ps, cooled it to 1400 K in 9 ps and then to 100 K, and relaxed it. r²SCAN at 500 eV (PAW, Γ point, dipole correction) then relaxed it for up to 12 steps, towards 0.12 eV/Å. Atoms tagged 0 stayed where the potentials put them, and those tagged 2 moved as one body. The undoped stacks' and crystalline oxides' values were calculated beforehand in the DFT code, with the same PAW files. A threshold shift is the vacuum step of a blank, which is the same stack with a layer of HfO₂, less this stack's.", "check_against_measurements": "This method missed its check: for six elements, differences between mean shifts were 0.32 V off, where 0.25 was allowed and predicting no change gives 0.44. That supports a large change's direction, and not its size. The other quantities are unchecked. No measured shift was compared for Th.", "limits": "There is no silicon channel, gate metal or fixed charge, and the layer was put at the interface by hand. The potentials have no explicit long-range electrostatics. PET-MAD's energies favour large dipoles more than r²SCAN's do, so it probably exaggerates differences between layers. The slab's free faces can set its gap. The melt's height is fixed by an assumed volume for each oxide, which the added thickness mostly repeats.", "note": "This is one small glass. Its step scatters from glass to glass by 0.6 to 1.2 V, depending on the layer, so only the mean of many is a prediction. A state's shares are as the DFT code divides it among the atoms, and another division would give other shares.", "zero_of_the_shifts": "The blank only adds HfO₂ to HfO₂, which should shift nothing, yet its vacuum step lies 0.26 ± 0.05 V from that of the stack with no layer, for an unknown cause. So the zero of these shifts is unsure by about that much, and those from the blank were mostly more negative than the measured ones.", "threshold_shift_of_all_cells_V": {"mean": -0.472, "standard_error": 0.069, "cells": 128, "mean_from_the_stack_with_no_layer": -0.207}, "r2SCAN": {"vacuum_step_hafnia_less_silica_eV": -0.494, "slab_gap_eV": 4.062, "highest_filled_state_shares": {"O": 0.95, "Si": 0.0, "Hf": 0.04, "La": 0.0, "Th": 0.0}, "lowest_empty_state_shares": {"O": 0.47, "Si": 0.02, "Hf": 0.08, "La": 0.16, "Th": 0.27}, "threshold_shift_V": -1.202, "largest_force_left_eV_per_angstrom": 0.072, "dopants": {"La": {"effective_coordination_number": 5.65, "oxygen_bond_angstrom": 2.481, "share_of_its_oxygens_on_Si": 0.48, "share_of_its_oxygens_on_Hf": 0.43}, "Th": {"effective_coordination_number": 5.48, "oxygen_bond_angstrom": 2.331, "share_of_its_oxygens_on_Si": 0.15, "share_of_its_oxygens_on_Hf": 0.75}}, "Si_O_Si_bridges": 43, "oxygens_on_one_Si": 10, "O_O_bonds": 0}, "structure_from_the_learned_potentials": {"cell_angstrom": [10.5, 10.5, 29.0], "elements": "O O O O O Si Si O O O O O O O Si O O Si O O O Si Si Si Si O O Si O O O Si O Si O O O O O O O Si O O O Si O Si O O Si Si O O Si O Si O O Si Si O O O Si O Si O O Si O Si O O O O Hf Hf O Hf Hf O O O O O O O O Hf O O Hf Hf O Hf O Hf Hf O O O Hf O Hf Hf O Hf O Hf O O O O Hf O Hf Hf O Hf O Hf O Hf O O O O O O O O O O O O O O O Hf Hf Hf O O O La O Th Th O La Th La O O O O O O O O La O Th O O", "tags": "0001000011000001111000010111010011111001001001101011111011010011100111102112122122111112222121222111112112221121221212221112111222121122212121121111111111111111111111", "positions_angstrom": [[8.595, 2.858, 5.014], [7.49, 2.323, 7.324], [4.572, 2.184, 7.608], [5.593, 8.676, 12.014], [8.938, 7.068, 8.265], [7.246, 3.088, 5.915], [4.482, 1.883, 6.019], [7.182, 4.684, 6.197], [7.025, 3.24, 11.091], [5.055, 0.144, 9.218], [0.291, 10.341, 7.678], [3.583, 8.041, 5.562], [9.866, 8.601, 5.972], [5.073, 6.066, 6.126], [10.054, 2.414, 5.616], [9.333, 3.679, 11.791], [1.442, 4.053, 11.843], [4.343, 1.646, 9.114], [5.176, 4.814, 12.148], [5.875, 2.416, 5.335], [7.478, 7.368, 6.164], [3.532, 6.531, 6.166], [8.811, 2.454, 8.246], [4.09, 9.241, 12.022], [6.568, 6.095, 6.7], [8.82, 3.741, 9.176], [2.834, 0.972, 9.289], [4.651, 1.178, 13.728], [2.935, 6.519, 7.686], [3.263, 4.921, 9.915], [10.207, 0.818, 5.278], [3.209, 9.513, 6.15], [0.119, 3.002, 14.028], [9.605, 10.035, 11.661], [7.928, 9.95, 11.856], [10.241, 8.881, 12.57], [8.948, 1.145, 9.152], [2.65, 5.409, 5.352], [6.499, 6.269, 8.322], [4.681, 2.687, 10.289], [4.184, 0.282, 5.774], [2.167, 3.931, 5.893], [1.073, 5.669, 9.622], [8.343, 9.506, 7.791], [10.048, 2.59, 7.226], [7.717, 6.744, 9.316], [0.972, 5.693, 16.437], [9.527, 10.202, 8.688], [8.058, 5.687, 10.505], [0.786, 3.398, 5.19], [0.098, 3.963, 12.752], [2.53, 7.028, 13.474], [2.248, 6.487, 11.967], [3.376, 9.06, 10.544], [2.018, 5.279, 10.942], [2.064, 4.099, 7.528], [3.53, 9.969, 9.193], [3.398, 8.408, 13.25], [1.741, 9.798, 5.554], [8.305, 4.109, 10.636], [8.673, 8.107, 6.996], [3.147, 9.31, 7.752], [9.946, 9.577, 10.114], [4.023, 0.274, 12.485], [7.164, 8.497, 11.746], [3.262, 2.797, 5.488], [2.335, 5.307, 8.598], [7.31, 8.024, 10.202], [5.418, 2.403, 12.879], [5.449, 3.362, 11.547], [9.948, 0.966, 12.262], [0.245, 10.005, 6.088], [3.904, 2.678, 23.92], [4.992, 2.733, 20.238], [4.99, 4.658, 18.356], [1.462, 2.677, 23.98], [8.858, 0.878, 19.765], [2.612, 4.427, 23.554], [9.112, 7.926, 21.966], [1.092, 9.688, 18.423], [0.023, 6.176, 22.456], [9.152, 9.682, 23.916], [5.036, 6.224, 20.342], [5.664, 7.261, 15.432], [1.247, 7.526, 14.289], [4.977, 9.62, 20.312], [10.235, 0.82, 18.285], [9.152, 2.681, 23.918], [6.71, 2.679, 23.973], [2.611, 0.926, 23.553], [6.392, 0.929, 22.155], [7.621, 4.747, 17.949], [7.858, 4.428, 23.547], [3.625, 4.399, 19.864], [1.462, 9.675, 23.979], [0.025, 2.678, 22.45], [9.114, 0.935, 21.962], [1.004, 2.608, 18.601], [3.557, 0.963, 19.88], [7.733, 6.211, 20.101], [4.907, 0.897, 18.42], [1.82, 9.693, 16.439], [2.611, 7.925, 23.556], [7.754, 2.724, 19.771], [1.041, 6.153, 18.486], [5.273, 6.179, 22.446], [6.387, 4.429, 22.156], [7.858, 7.928, 23.548], [3.396, 6.026, 14.42], [6.324, 6.252, 18.688], [3.864, 0.929, 21.968], [7.484, 0.722, 18.11], [6.711, 6.179, 23.971], [3.904, 9.681, 23.925], [8.935, 7.984, 19.808], [3.863, 7.933, 21.969], [3.58, 7.852, 19.89], [7.861, 0.929, 23.545], [1.14, 0.928, 22.164], [0.027, 9.676, 22.449], [10.264, 6.163, 20.236], [8.862, 4.464, 19.827], [2.224, 1.009, 18.333], [5.274, 2.678, 22.447], [10.189, 4.427, 18.31], [2.452, 2.708, 20.148], [10.222, 2.669, 20.26], [1.138, 4.429, 22.168], [1.464, 6.176, 23.986], [3.907, 6.179, 23.922], [10.259, 9.665, 20.266], [6.712, 9.679, 23.974], [7.448, 7.996, 18.177], [2.458, 6.136, 20.026], [9.109, 4.434, 21.963], [3.86, 4.432, 21.966], [9.152, 6.178, 23.927], [4.896, 7.807, 18.33], [1.14, 7.923, 22.167], [6.188, 9.7, 18.665], [5.273, 9.679, 22.45], [9.82, 7.298, 13.69], [8.974, 0.276, 14.972], [6.389, 7.93, 22.157], [5.454, 9.614, 16.664], [7.342, 9.09, 15.51], [7.827, 3.975, 14.685], [9.6, 4.663, 15.944], [3.735, 8.331, 16.258], [0.802, 2.726, 16.495], [0.782, 0.802, 15.008], [5.928, 5.359, 14.29], [2.785, 3.991, 15.81], [10.264, 5.396, 13.444], [5.079, 4.006, 15.69], [8.888, 6.933, 15.381], [3.402, 1.676, 14.633], [5.995, 0.449, 14.322], [2.321, 4.296, 18.204], [2.472, 9.594, 19.927], [2.395, 7.752, 18.08], [8.014, 1.73, 13.47], [7.729, 9.67, 20.093], [6.205, 2.711, 18.122], [10.34, 7.927, 18.313], [7.784, 7.553, 12.925]]}, "structure_after_r2SCAN": {"cell_angstrom": [10.5, 10.5, 29.0], "elements": "O O O O O Si Si O O O O O O O Si O O Si O O O Si Si Si Si O O Si O O O Si O Si O O O O O O O Si O O O Si O Si O O Si Si O O Si O Si O O Si Si O O O Si O Si O O Si O Si O O O O Hf Hf O Hf Hf O O O O O O O O Hf O O Hf Hf O Hf O Hf Hf O O O Hf O Hf Hf O Hf O Hf O O O O Hf O Hf Hf O Hf O Hf O Hf O O O O O O O O O O O O O O O Hf Hf Hf O O O La O Th Th O La Th La O O O O O O O O La O Th O O", "tags": "0001000011000001111000010111010011111001001001101011111011010011100111102112122122111112222121222111112112221121221212221112111222121122212121121111111111111111111111", "positions_angstrom": [[8.595, 2.858, 5.014], [7.49, 2.323, 7.324], [4.572, 2.184, 7.608], [5.615, 8.886, 11.927], [8.938, 7.068, 8.265], [7.246, 3.088, 5.915], [4.482, 1.883, 6.019], [7.182, 4.684, 6.197], [6.929, 3.25, 11.092], [5.025, 0.157, 9.237], [0.291, 10.341, 7.678], [3.583, 8.041, 5.562], [9.866, 8.601, 5.972], [5.073, 6.066, 6.126], [10.054, 2.414, 5.616], [9.308, 3.476, 11.638], [1.435, 3.99, 11.721], [4.301, 1.646, 9.097], [5.14, 4.944, 12.017], [5.875, 2.416, 5.335], [7.478, 7.368, 6.164], [3.532, 6.531, 6.166], [8.811, 2.454, 8.246], [4.06, 9.257, 11.959], [6.568, 6.095, 6.7], [8.709, 3.77, 9.12], [2.799, 0.964, 9.268], [4.404, 1.258, 13.61], [2.935, 6.519, 7.686], [3.258, 4.926, 9.892], [10.207, 0.818, 5.278], [3.209, 9.513, 6.15], [0.161, 3.241, 13.95], [9.688, 10.041, 11.644], [7.996, 10.024, 11.714], [10.272, 8.852, 12.535], [8.952, 1.15, 9.154], [2.65, 5.409, 5.352], [6.499, 6.269, 8.322], [4.621, 2.755, 10.193], [4.184, 0.282, 5.774], [2.167, 3.931, 5.893], [1.042, 5.649, 9.564], [8.343, 9.506, 7.791], [10.048, 2.59, 7.226], [7.718, 6.734, 9.322], [0.699, 5.569, 16.168], [9.527, 10.202, 8.688], [8.037, 5.674, 10.518], [0.786, 3.398, 5.19], [0.033, 3.992, 12.555], [2.528, 6.954, 13.332], [2.213, 6.49, 11.836], [3.347, 9.013, 10.498], [1.978, 5.249, 10.874], [2.064, 4.099, 7.528], [3.508, 9.965, 9.189], [3.461, 8.308, 13.163], [1.741, 9.798, 5.554], [8.232, 4.081, 10.608], [8.673, 8.107, 6.996], [3.147, 9.31, 7.752], [10.023, 9.598, 10.094], [3.836, 0.277, 12.397], [7.172, 8.598, 11.692], [3.262, 2.797, 5.488], [2.335, 5.307, 8.598], [7.322, 8.029, 10.186], [5.088, 2.552, 12.785], [5.329, 3.47, 11.454], [10.071, 0.926, 12.331], [0.245, 10.005, 6.088], [3.537, 2.578, 23.578], [4.646, 2.609, 19.86], [4.648, 4.554, 17.984], [1.096, 2.578, 23.638], [8.49, 0.791, 19.428], [2.245, 4.327, 23.212], [8.745, 7.827, 21.624], [0.743, 9.606, 18.148], [-0.343, 6.076, 22.114], [8.786, 9.582, 23.574], [4.681, 6.118, 19.956], [5.551, 6.596, 15.928], [1.264, 7.432, 14.187], [4.625, 9.577, 19.998], [9.899, 0.718, 17.986], [8.785, 2.581, 23.576], [6.344, 2.579, 23.631], [2.244, 0.827, 23.211], [6.025, 0.83, 21.813], [7.3, 4.589, 17.402], [7.491, 4.329, 23.205], [3.331, 4.304, 19.544], [1.096, 9.575, 23.637], [-0.342, 2.579, 22.108], [8.748, 0.835, 21.62], [0.68, 2.5, 18.382], [3.249, 0.866, 19.544], [7.364, 6.111, 19.54], [4.552, 0.758, 18.008], [1.531, 9.582, 16.154], [2.244, 7.826, 23.214], [7.41, 2.644, 19.356], [0.712, 6.056, 18.236], [4.906, 6.079, 22.104], [6.021, 4.33, 21.814], [7.492, 7.828, 23.206], [3.358, 5.932, 14.284], [5.944, 6.173, 18.046], [3.497, 0.83, 21.626], [7.157, 0.607, 17.721], [6.345, 6.08, 23.629], [3.538, 9.582, 23.583], [8.57, 7.886, 19.457], [3.496, 7.833, 21.627], [3.247, 7.728, 19.6], [7.494, 0.83, 23.203], [0.773, 0.828, 21.822], [-0.34, 9.577, 22.107], [9.887, 6.089, 19.929], [8.462, 4.379, 19.515], [1.885, 0.913, 18.038], [4.907, 2.579, 22.105], [9.869, 4.328, 18.073], [2.115, 2.604, 19.877], [9.85, 2.543, 19.963], [0.771, 4.33, 21.826], [1.098, 6.076, 23.644], [3.54, 6.079, 23.58], [9.896, 9.563, 19.929], [6.345, 9.58, 23.632], [7.181, 8.008, 17.78], [2.097, 6.021, 19.753], [8.742, 4.335, 21.621], [3.494, 4.333, 21.624], [8.786, 6.078, 23.585], [4.574, 7.833, 18.074], [0.773, 7.823, 21.825], [5.833, 9.626, 18.341], [4.906, 9.58, 22.108], [9.79, 7.265, 13.62], [8.763, 0.112, 14.779], [6.022, 7.83, 21.815], [5.19, 9.376, 16.216], [7.3, 8.903, 15.467], [7.632, 3.719, 14.419], [9.326, 4.489, 15.798], [3.386, 8.198, 16.041], [0.468, 2.618, 16.29], [0.579, 0.752, 14.731], [5.757, 5.066, 14.311], [2.452, 3.856, 15.619], [10.104, 5.52, 12.874], [4.857, 3.582, 15.541], [8.726, 6.741, 15.199], [3.078, 1.656, 14.45], [5.778, 0.62, 14.191], [1.989, 4.186, 17.941], [2.132, 9.485, 19.604], [2.076, 7.605, 17.792], [7.759, 1.588, 13.295], [7.354, 9.584, 19.769], [5.86, 2.595, 17.66], [10.017, 7.827, 17.995], [7.743, 7.724, 12.931]]}, "run_times": ["melt and quench of 2 cells with the learned potential PET-MAD, 64 runs (166 atoms): 2,621 to 6,286 s each on 4 vCPUs (AMD EPYC, Intel Xeon).", "r²SCAN relaxation, 128 runs (166 atoms): 142 to 2,035 s each on 16 vCPUs (AMD EPYC, Intel Xeon).", "HSE06 single point, 4 runs (166 atoms): 445 to 639 s each on 16 vCPUs (AMD EPYC)."]}